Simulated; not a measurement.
{"formula": "Ba2(PO4)Br", "space_group": "P2_1/c", "property": "electric field gradients and quadrupole couplings", "method": {"name": "r²SCAN", "program": "dft", "known_error": "In our tests on 74 crystals, 83 quadrupole couplings of various elements lay typically 10% from the measured ones, and within 25% four times in five, though small ones can be far off."}, "notes": ["The gradients are for atoms at rest. Vzz is the tensor's principal value of largest size. A coupling is the size of eQVzz/h, for the isotope's tabulated quadrupole moment Q (Stone, IAEA, INDC(NDS)-0833, 2021). A site's number counts its element's sites in the structure's order.", "The remaining notes are on the crystal's structure and ground state.", "The gap in r²SCAN is typically 20 to 30% too narrow, by our tests."], "values": {"sites": {"Ba1": {"Vzz_1e21_V_per_m2": 11.5, "asymmetry": 0.46, "isotope": "137Ba", "quadrupole_coupling_size_MHz": 65.5, "highest_NQR_line_MHz": 33.9}, "Ba2": {"Vzz_1e21_V_per_m2": -7.62, "asymmetry": 0.69, "isotope": "137Ba", "quadrupole_coupling_size_MHz": 43.5, "highest_NQR_line_MHz": 23.4}, "P": {"Vzz_1e21_V_per_m2": -1.09, "asymmetry": 0.35}, "O1": {"Vzz_1e21_V_per_m2": 7.46, "asymmetry": 0.02, "isotope": "17O", "quadrupole_coupling_size_MHz": 4.62, "highest_NQR_line_MHz": 1.39}, "O2": {"Vzz_1e21_V_per_m2": 7.35, "asymmetry": 0.1, "isotope": "17O", "quadrupole_coupling_size_MHz": 4.55, "highest_NQR_line_MHz": 1.36}, "O3": {"Vzz_1e21_V_per_m2": 7.63, "asymmetry": 0.06, "isotope": "17O", "quadrupole_coupling_size_MHz": 4.72, "highest_NQR_line_MHz": 1.42}, "O4": {"Vzz_1e21_V_per_m2": 7.62, "asymmetry": 0.15, "isotope": "17O", "quadrupole_coupling_size_MHz": 4.72, "highest_NQR_line_MHz": 1.41}, "Br": {"Vzz_1e21_V_per_m2": 3.32, "asymmetry": 0.37, "Vzz_axis": "at 85° to its shortest bond (to Ba)", "isotope": "79Br", "quadrupole_coupling_size_MHz": 24.8, "highest_NQR_line_MHz": 12.7}}}, "structure": {"cell": {"a": 9.264, "b": 9.202, "c": 8.898, "beta": 114.35}, "sites": [["Ba", "4e", 0.1647, 0.1928, 0.0499], ["Ba", "4e", 0.2626, 0.6713, 0.9668], ["P", "4e", 0.0405, 0.5559, 0.2405], ["O", "4e", 0.0703, 0.1034, 0.7114], ["O", "4e", 0.1005, 0.583, 0.4285], ["O", "4e", 0.1236, 0.6662, 0.1723], ["O", "4e", 0.1411, 0.0843, 0.3403], ["Br", "4e", 0.497, 0.5904, 0.7655]], "relaxed_in": "r²SCAN", "starting_structure": "a guess, made by putting other elements into another crystal's structure, and relaxing or resizing it with learned potentials"}, "ground_state": {"method": "r²SCAN", "program": "dft", "energy_above_hull_meV_per_atom": 0, "magnetic_order": "none"}, "notes_on_the_results": {"notes": ["By Löwdin's projections, Br's p orbital along the axis of Vzz holds 1.82 electrons, and the two across it 1.84 each on average. These counts move charge from anions to cations, so they compare only between sites with like neighbours, and to about 0.03 electron. In our tests an imbalance of under 0.2 electron followed the gradient poorly."]}, "run_times": {"this_property": ["r²SCAN single point with electric field gradients (32 atoms, 60 k-points): 30 s on 16 vCPUs (Intel Xeon).", "r²SCAN single point (32 atoms, 60 k-points): 49 s on 16 vCPUs (Intel Xeon).", "Together these used 21 vCPU-minutes."]}}